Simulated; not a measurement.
{"formula": "Hg2CdSeS2", "space_group": "Cmc2_1", "property": "surface energy and band edges", "of": {"face": "(1 0 0)", "termination": "HgS, with CdSe at 2.14 Å beneath it as cut"}, "method": {"name": "r²SCAN+rVV10 on a slab, with HSE06 for the band edges that are marked so", "program": "dft", "known_error": "In our tests on ten faces, ionisation energies were on average 0.4 eV off in HSE06 and 0.8 in r²SCAN, and up to 1.1 and 1.7 too low (MgO), and seven faces' affinities 0.3 and 0.4 eV off on average, and up to 0.9 and 1.2; the surface energy is untested."}, "notes": ["The cut breaks 8.0 Hg–S (2.55 Å) bonds per nm², for the two new faces together.", "The slab is bare and stoichiometric. A learned potential (PET-OMat) chose its cut and starting positions, from which r²SCAN+rVV10 relaxed it, with its middle held. A reconstruction may have been missed.", "The values leave out spin–orbit coupling."], "caution": "Some of these results are doubtful; see the notes after them.", "structure": {"cell": {"a": 12.642, "b": 7.3, "c": 6.891}, "sites": [["Hg", "8b", 0.1714, 0.1621, 0], ["Cd", "4a", 0, 0.3235, 0.4831], ["Se", "4a", 0, 0.3321, 0.8667], ["S", "8b", 0.1674, 0.1657, 0.371]], "relaxed_in": "r²SCAN+rVV10", "starting_structure": "a calculated one from the Alexandria database", "slab": {"atoms": 36, "thickness_A": 19.0, "surface_cell": {"a": 6.89, "b": 7.3, "gamma": 90.0}}}, "values": {"surface_energy_J_per_m2": 0.3, "ionisation_energy_eV": 5.2, "electron_affinity_eV": 4.95, "ionisation_energy_hse06_eV": 5.49, "electron_affinity_hse06_eV": 4.67, "gap_at_face_eV": 0.25, "tensile_surface_stress_averaged_over_directions_N_per_m": 0.1, "outer_atoms_move_out_from_slab_middle_A": {"S": -0.01, "Hg": -0.31}}, "ground_state": {"method": "r²SCAN+rVV10", "program": "dft", "energy_above_hull_meV_per_atom": 43, "magnetic_order": "none"}, "notes_on_the_results": {"notes": ["Relaxing moves Hg atoms by up to 1.3 Å, so the values are of a face that has rearranged, and may no longer end as it was cut.", "The remaining notes are on the crystal's structure and ground state.", "In r²SCAN+rVV10, a gap as narrow as this crystal's is often half the real one, or less."]}, "run_times": {"this_property": ["The learned potential PET-OMat, first guess at the structure, which DFT may not use (12 atoms): 10 s on 4 vCPUs (AMD EPYC).", "The learned potential PET-OMat, screening and relaxations of candidate slabs, 3 runs (at most 128 atoms): from 39 s (1 face) to 3.9 min (12 faces) on 16 vCPUs (Intel Xeon), summing to 5.2 min.", "r²SCAN+rVV10 relaxation in a fixed cell, 3 runs (16 k-points, cell with vacuum): from 5 s (24 atoms, 5 steps) to 6 s (36 atoms, 6 steps) on one H100 GPU, summing to 16 s.", "r²SCAN+rVV10 relaxation in a fixed cell, 4 runs (cell with vacuum): from 32 s (24 atoms, 16 k-points, 5 steps) to 1.7 min (36 atoms, 16 k-points, 7 steps) on 16 vCPUs (AMD EPYC), summing to 4.2 min.", "r²SCAN+rVV10 single point, 6 runs (cell with vacuum): from 17 s (24 atoms, 9 k-points) to 48 s (36 atoms, 20 k-points) on 16 vCPUs, summing to 3.4 min.", "r²SCAN+rVV10 single point, 7 runs: from 21 s (12 atoms, 120 k-points) to 1.7 min (36 atoms, 15 k-points, cell with vacuum) on 4 vCPUs, summing to 6.5 min.", "r²SCAN+rVV10 single point (36 atoms, 20 k-points, cell with vacuum): 4 s on one H100 GPU.", "r²SCAN+rVV10 single point with band energies, 3 runs (36 atoms, 20 k-points, cell with vacuum): from 75 s to 78 s (both of those: bands at 16 k-points) on 16 vCPUs (AMD EPYC), summing to 3.9 min.", "r²SCAN+rVV10 single point with band energies, 2 runs (12 atoms, bands at 1 k-point): 14 s (64 k-points) and 26 s (60 k-points) on 4 vCPUs.", "HSE06 single point (12 atoms, 60 k-points): 43 s on 16 vCPUs (Intel Xeon).", "HSE06 single point with band energies (12 atoms, 60 k-points, bands at 5 k-points): 64 s on 16 vCPUs (AMD EPYC).", "HSE06 single point, 3 runs (24 atoms, 9 k-points, cell with vacuum): 8.1 to 11 min each on 16 vCPUs (AMD EPYC), summing to 28 min.", "Together these used 13 vCPU-hours and 20 s of an H100.", "These runs were for 4 cuts of its faces together."]}}